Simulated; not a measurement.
{"formula": "Rb2U3PuO12", "space_group": "R-3m", "property": "effective masses", "method": {"name": "r²SCAN without spin–orbit coupling or phonons, as the bare bands' conductivity masses, averaged over each edge's carriers at 300 K", "program": "The DFT code and BoltzTraP2 26.3.1"}, "notes": ["A carrier's mass is the harmonic mean over directions.", "The distance to the next band is the least at one k-point, among the states within 0.1 eV of the edge.", "A density-of-states mass is that of one band with both spins which would hold as many carriers.", "The moments are held in their order, which a real crystal may have lost at 300 K. Another order, even of nearly the same energy, can halve or double a heavy mass.", "Values are capped at 50 mₑ. A heavier mass is only rough, and the interpolation's noise can make it far too light.", "In reality an actinide's 5f bands are much changed by spin–orbit coupling and by correlation, which are left out, so the figures for any edge that is made of them are only a rough guide.", "Coordinates of k are in the reciprocal axes of the conventional cell.", "The remaining notes are on the crystal's structure and ground state.", "A partly filled 5f shell has several states in r²SCAN, and a calculation can end in one that is up to 0.1 eV per atom above the lowest, with another gap and another ranking of the magnetic orders.", "r²SCAN puts the filled 5f levels of plutonium too high and the empty ones too low, so the real gap may be much wider than r²SCAN's, as it was by 1.5 to 2 eV in our tests of three dioxides.", "The ground state's two gaps alone don't show whether spin–orbit coupling has inverted the bands.", "With spin–orbit coupling a gap in r²SCAN is usually too narrow, unless the bands are inverted, so it needn't be nearer the real one than the gap without.", "r²SCAN can choose the wrong magnetic order, or give one to a crystal that really has none."], "caution": "Some of these results are doubtful; see the notes after them.", "values": {"electron_mass_mₑ": 22, "electron_masses_by_direction_mₑ": {"in the ab plane": 15, "along c": "over 50"}, "electron_density_of_states_mass_mₑ": 12, "effective_density_of_conduction_states_at_300_K_per_cm3": 1.1e+21, "conduction_bottom_at": "zone-boundary point k = (0, 0, 1.5)", "distance_to_the_next_conduction_band_of_its_spin_eV": 0.01, "distance_to_the_conduction_bottom_of_the_other_spin_eV": 0.01, "hole_mass_mₑ": "over 50", "hole_masses_by_direction_mₑ": {"in the ab plane": "over 50", "along c": "over 50"}, "hole_density_of_states_mass_mₑ": 17, "effective_density_of_valence_states_at_300_K_per_cm3": 1.7e+21, "valence_top_at": "zone-boundary point k = (0.5, 0, 0.5)", "distance_to_the_next_valence_band_of_its_spin_eV": 0.22, "distance_to_the_valence_top_of_the_other_spin_eV": 1.16}, "structure": {"cell": {"a": 7.989, "c": 19.238}, "sites": [["Rb", "6c", 0, 0, 0.3414], ["U", "9d", 0.5, 0, 0.5], ["Pu", "3a", 0, 0, 0], ["O", "18h", 0.1229, 0.8771, 0.1883], ["O", "18h", 0.1323, 0.8677, 0.9349]], "relaxed_in": "r²SCAN", "starting_structure": "a calculated one from the Alexandria database"}, "ground_state": {"method": "r²SCAN", "program": "dft", "energy_above_hull_meV_per_atom": 68, "magnetic_order": "ferromagnetic", "kind_of_order_is_decided_in_this_method": false}, "notes_on_the_results": {"notes": ["Electrons, whose edge lies at the zone-boundary point k = (0, 0, 1.5): 14.9 mₑ in the ab plane and 310 along c, with a harmonic mean of 21.8. Their density-of-states mass, that of one band with both spins which would hold as many carriers as all their valleys do, is 12.1 mₑ. At the edge's own wavevector, the next band of its spin lies 0.18 eV higher. Among the states within 0.1 eV of the edge, that vertical distance falls to about 0.01 eV. The other spin's edge lies about 0.01 eV higher.", "Holes, whose edge lies at the zone-boundary point k = (0.5, 0, 0.5): 130 mₑ in the ab plane and 180 along c, with a harmonic mean of 140. Their density-of-states mass, that of one band with both spins which would hold as many carriers as all their valleys do, is 16.6 mₑ. At the edge's own wavevector, the next band of its spin lies 0.29 eV lower. Among the states within 0.1 eV of the edge, that vertical distance falls to about 0.22 eV. The other spin's edge lies about 1.16 eV lower.", "HSE06 puts the conduction bottom at Γ, so the electrons' masses may differ from these.", "The gap of these bands, 1.10 eV, is well under HSE06's, 3.21, so their edges may be other states than the real ones, or have other shapes.", "The remaining notes are on the crystal's structure and ground state.", "The ground state's moments on plutonium are the spins alone, without the orbital moments that spin–orbit coupling brings. The real moments on plutonium, and their order, may be quite different, or they may vanish.", "The magnetic order is undecided, since the lowest states are too close to rank with confidence. The spins lie 7.9 Å or more apart and hardly couple, so they would be paramagnetic at all but the lowest temperatures."], "on_the_method": {"known_error": "We have no test on magnets or on bands as narrow as its electrons' and holes', whose masses depend strongly on the functional, and whose real carriers often hop as small polarons."}}, "run_times": {"this_property": ["r²SCAN single point with band energies, 4 runs (18 atoms, 128 k-points, spin-polarised): from 34 s (bands at 40 k-points) to 2.4 min (bands at 320 k-points) on 16 vCPUs, summing to 5.6 min.", "BoltzTraP2, band interpolation and Boltzmann transport (18 atoms, 14 bands, 28 irreducible k-points): 6 s on 4 vCPUs (AMD EPYC).", "Together these used 90 vCPU-minutes."]}}